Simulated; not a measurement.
{"formula": "ScMgNiRu", "space_group": "F-43m", "property": "Bader charges", "method": {"name": "r²SCAN, with Bader's analysis of the density", "program": "our DFT code", "known_error": "In our tests on over 100 crystals, our DFT code's and VASP's mean charges of an element differed by 0.01 e in the median, and by about 0.3 e at most, in perchlorates, where our DFT code's match a calculation with all the electrons."}, "notes": ["A Bader charge is not an oxidation state: in a salt it's usually smaller, and in an alloy it also counts how the atoms share the space.", "Our own script averages the atoms' charges, and gives any maximum of the density on a bond between two like atoms of a non-metal or metalloid to those atoms.", "Electrons between the atoms, as in an electride, count as an atom's unless the density has a maximum there."], "structure": {"cell": {"a": 6.224}, "sites": [["Sc", "4a", 0, 0, 0], ["Mg", "4b", 0.5, 0.5, 0.5], ["Ni", "4c", 0.25, 0.25, 0.25], ["Ru", "4d", 0.75, 0.75, 0.75]], "relaxed_in": "r²SCAN", "starting_structure": "a calculated one from the Alexandria database"}, "values": {"mean_charges_e": {"Sc": 1.48, "Mg": 1.56, "Ni": -1.18, "Ru": -1.86}, "mean_basin_volumes_Å3": {"Sc": 10.2, "Mg": 5.3, "Ni": 19.2, "Ru": 25.6}}, "ground_state": {"method": "r²SCAN", "program": "our DFT code", "energy_above_hull_meV_per_atom": 102, "magnetic_order": "none"}, "run_times": {"this_property": ["Our DFT code, r²SCAN single point with Bader charges (4 atoms, 15×15×15 k-mesh): 13 s on 4 vCPUs (Intel Xeon)."]}}